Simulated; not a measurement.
{"film": "amorphous In–Ga–Zn oxide (In:Ga:Zn = 1:2:1)", "defect": "an oxygen vacancy", "series": "Oxygen vacancies in amorphous In–Ga–Zn oxide (In:Ga:Zn = 1:2:1), from site to site", "method": "Plane-wave PAW DFT in our DFT code, at the one k-point (¼, ¼, ¼) and at the film's own fixed lattice. r²SCAN found the structures, with the middle of a smooth cutoff at 330 eV in the searches and then at 540 eV. HSE06, DD-PBE0 and HISS are single points at those structures, at 510 eV. DD-PBE0 has 1/ε∞ = 0.287 of exact exchange, by the film's calculated ε∞, and HISS is a double range-separated hybrid. An even number of electrons was relaxed without spin, and then tested for a lower magnetic state in r²SCAN, but in the hybrids only at saddles with a narrow gap. \"HSE06, relaxed\" is no single point, but has each structure converged again in HSE06. At each charge DFT relaxed starting structures about the site, and for a full shell that stayed there a learned potential proposed more. The lowest form at the site was taken, which needn't be the lowest in the cell. Where hops were searched, it then settled, step by step, into any lower minimum that it reaches with its electrons kept, either over less than 0.2 eV or, if that minimum is no hop away, by a way no higher than its lowest hop. Values are for the settled form unless they say otherwise. A vacancy lies at that O site of the perfect film which is left over when all O are matched to those by the least movement, so it can move while trapped electrons stay on some of the same metals. An ionised one often settles at another site, and its main level then includes that move. Annealing, which wasn't done, would let an ionised one find lower sites and the glass close up further about it, and so raise its levels. A formation energy has the Fermi level at the conduction edge, counts O from ½O₂ and H from ½H₂ at rest, and has Kumagai and Oba's correction for a charge's images. A level (q/q′) is the Fermi level at which those charges tie. Levels are counted from the same method's conduction edge in the perfect cell, with its atoms at rest, so a negative one is in the gap and a positive one in the band. That edge is at Γ, from a 2×2×2 mesh. Electrons that spread over more than a quarter of the atoms are the band's, and give no value. Atoms' shares and charges, lengths and harmonic wavenumbers are r²SCAN's. A free energy adds the ideal gas and three modes for each atom that comes or goes, and no other change in the film's vibrations or edges. To see whether the glass itself had relaxed, each full shell's form was undone, with any missing O put back in the best of up to 25 holes. A form one hop away wasn't, and may include such a gain. It's the end of one of the lowest few hops, and others may end lower. In, Ga and Zn count as bonded to O within 2.65, 2.35 and 2.5 Å, and to H within 2.45, 2.2 and 2.25. A bond to O is broken or made if it passes that by 0.15 Å on both sides. Coordinates are in Å from the O, the vacant site, the H or the middle of two H.", "film's_making": "The film is modelled by 8 cubic, periodic and stoichiometric cells of 171 atoms, with no surface and no hydrogen of their own. A learned potential cooled each from a melt, at 10 K/ps from 1,900 to 700 K, at no pressure. r²SCAN relaxed the cells to zero pressure, though a cube keeps a shear stress of about 1 GPa, and aged them: it put a vacancy (neutral, and +2) or a proton at each O, or a hydride beside each metal atom, relaxed, undid that and relaxed again, and kept any form that was over 0.04 eV lower with no O–O or metal–metal bond. A wider search can still find lower ones. A sputtered or ALD film isn't made so, and its structure may differ.", "known_errors": "At 34 sites r²SCAN's search was repeated with twice the effort and another seed. Of their 60 forms, 49 kept their energy within 0.05 eV. Seven came out lower, by up to 0.4 eV (about 30% of r²SCAN's gap), and four higher, by up to 0.75. Forms in five compositions were relaxed again in cells eight times as large, in r²SCAN at the lower cutoff and with no new search. Some bare vacancies then gave their electrons to the band, and fell by 0.4 to 1.5 eV (30% of r²SCAN's gap or more), so the small cell can hold forms that a film wouldn't. They were all three neutral ones whose filled level lay within 0.3 eV of the conduction edge, three of 13 from there to 0.7, and seven of nine at +1 within 0.6, but none of 13 deeper forms. With electrons kept at the defect, 39 levels moved by 0.05 eV (root mean square; 4% of that gap), and 81 formation energies by 0.06, but 20 others, in which more than five atoms move over 0.5 Å, by 0.18 (15%). At the same structures, 16 r²SCAN levels differed in VASP by 0.04 eV, and 40 formation energies by 0.07 (root mean squares; 3 and 5% of the gap). From each method's conduction edge, 29 levels lay on average 0.57 eV higher in r²SCAN than in the RPA with G₀W₀'s edge, and 0.40 higher in HSE06 (19 and 14% of G₀W₀'s gap). DD-PBE0's and HISS's differed from the RPA's by 2 and 5% of it (root mean squares), though their gaps are 17% wider. Where the ionised vacancy barely stays at its site, how far it settles depends on the search. ", "lab_check": "We found no measured thermodynamic level or formation energy of this defect in an amorphous film, so those and their trends with composition are unchecked. In crystalline ZnO, each method makes the vacancy deep, with no stable +1 charge, as is observed. Its filled level's depth there was 32% (1.0 eV) less than its absorption peak's energy in HSE06, which misses our bar of 0.8 eV, and 9 to 11% less in DD-PBE0 and HISS. With no bar set, 53 neutral vacancies' filled levels in amorphous InGaZnO₄ were compared with the mean optical depths of states in two sorts of transistor, which were put down to vacancies only by comparison with DFT. On average HSE06's were 17 and 31% too shallow, DD-PBE0's 36 and 13% too deep, and HISS's within 15%. HSE06's gap of amorphous InGaZnO₄ is 21% under measured ones, and DD-PBE0's and HISS's are 8 to 9% over.", "cell": {"atoms": "In18 Ga36 Zn18 O99", "side_Å": 12.88, "film's_density_g/cm³": 5.66}, "site": "cell 2, site 126 (In3), an O that was chosen at random, apart from its cell's others, but its defect then led to a lower form of the cell, in which it needn't be a typical one", "that_O_in_the_perfect_film": {"its_metals_(and_how_many_O_each_has)": "In at 2.06 Å (6 O), In at 2.10 Å (6 O), In at 2.12 Å (5 O)", "Bader_charge_e": -1.26, "electron's_potential_energy_over_the_mean_at_O_eV": 0.51, "atoms_within_3.5_Å_xyz": "O 0.00 0.00 0.00; In 2.02 0.42 -0.02; In -0.51 2.03 0.12; In -0.37 -1.62 -1.32; O 1.79 -1.85 -0.78; O 1.31 2.25 -1.19; O -2.29 -0.75 -1.65; O 1.37 2.44 1.26; O -1.63 2.39 -1.57; O -2.07 2.12 1.50; O -0.49 -3.35 -0.17; Ga -2.32 0.94 -2.41"}, "cell's_gap_eV": {"r²SCAN": 1.78, "HSE06": 2.93, "DD-PBE0": 3.99, "HISS": 3.86, "HSE06, relaxed": 2.99}, "calculated_static_permittivity_in_the_correction": 12.2, "charges": [{"charge": "+2", "starting_structures": "25, of which 3 went to another place or bonding", "film's_change": {"furthest_move": "O by 1.16 Å", "move_over_0.5_Å": "3 O, 2 Ga, 1 In and 1 Zn", "bonds_broken": "2 In–O, 2 Ga–O and 1 Zn–O", "bonds_made": "3 In–O, 2 Ga–O and 2 Zn–O"}, "atoms_within_3.5_Å_xyz": "O 1.47 -1.33 -0.96; In -0.44 2.26 0.11; In 2.42 0.49 -0.10; O -2.14 -0.75 -1.43; In -0.51 -2.13 -1.62; O 1.41 2.11 -1.16; O 1.32 2.59 1.23; O -2.00 1.99 1.47; O -1.60 2.34 -1.55; Ga -2.16 0.84 -2.41; O -0.45 -3.42 -0.05", "of_which_the_images'_correction_in_r²SCAN_eV": 0.43, "a_lower_form_one_hop_away": {"hop": "the vacancy moves", "barrier_in_r²SCAN_eV": 0.3}}, {"charge": "+1", "starting_structures": "6, of which 1 gave electrons to the conduction band", "trapped_electrons": {"of_the_highest_filled_level": "In with 5 O has 23% (and gains 0.37 e), In with 5 O has 15% (and gains 0.26 e)", "closest_of_those_metals": "In–In at 2.92 Å, against 3.00 in the perfect film"}, "film's_change": {"furthest_move": "O by 0.71 Å", "move_over_0.5_Å": "1 O, 2 Ga, 1 In and 1 Zn", "bonds_broken": "1 In–O, 2 Ga–O and 1 Zn–O", "bonds_made": "1 In–O, 3 Ga–O and 1 Zn–O"}, "trapped_electrons'_Kohn–Sham_level_eV": {"r²SCAN": -0.62, "HSE06": -1.15, "DD-PBE0": -2.08, "HISS": -1.69, "HSE06, relaxed": -1.14}, "of_which_the_images'_correction_in_r²SCAN_eV": 0.1}, {"charge": "0", "starting_structures": "28", "trapped_electrons": {"of_the_highest_filled_level": "In with 4 O has 26% (and gains 0.77 e), In with 5 O has 12% (and gains 0.31 e)", "closest_of_those_metals": "In–In at 2.76 Å, against 3.00 in the perfect film"}, "film's_change": {"furthest_move": "Zn by 0.59 Å", "move_over_0.5_Å": "1 Zn and 1 In", "bonds_broken": "1 Zn–O", "bonds_made": "1 Zn–O"}, "atoms_within_3.5_Å_xyz": "In 1.78 0.28 0.13; In -0.38 2.00 0.12; O 1.61 -1.88 -0.83; In -0.48 -2.07 -1.55; O -2.17 -0.78 -1.52; O 1.22 2.52 -1.28; O -1.66 2.31 -1.48; O 1.43 2.59 1.27; O -1.97 2.05 1.51; Ga -2.27 0.89 -2.39", "trapped_electrons'_Kohn–Sham_level_eV": {"r²SCAN": -0.58, "HSE06": -1.13, "DD-PBE0": -2.04, "HISS": -1.62, "HSE06, relaxed": -1.26}}], "notes": ["Adding this defect and undoing it lowered the cell by 0.64 eV in r²SCAN, so the search began again from the lower cell, in which the chosen O may have moved, and all values are counted from that.", "At charge +1, the program warns of unconfirmed_state in relaxed HSE06.", "In r²SCAN, HSE06 and relaxed HSE06, the other charge is the stable one after that hop."], "note_on_the_runs": "A run of rough relaxations has up to four, with the time of all and the steps of the longest.", "run_times": ["rough r²SCAN relaxations of a search, in our DFT code, 103 runs (170 to 171 atoms): 52 to 905 s each on 8 vCPUs (AMD EPYC).", "relaxations with a learned potential, and not DFT, 6 runs (170 atoms): 3 to 9 s each on one shared H100.", "r²SCAN relaxation and single point, in our DFT code, 7 runs (170 to 171 atoms): 164 to 538 s each on 8 vCPUs (AMD EPYC).", "single points in HSE06, DD-PBE0, HISS, with the search for lower states, in our DFT code, 4 runs (170 to 171 atoms): 37 to 173 s each on one H200.", "HSE06 relaxation and single point, in our DFT code, 4 runs (170 to 171 atoms): 20 to 68 s each on one H200.", "rough r²SCAN relaxations of a search, in our DFT code, 3 runs (170 atoms): 188 to 258 s each on 4 vCPUs (AMD EPYC).", "the molecule O₂ in each method, in our DFT code (2 atoms): 88 s on one H200.", "r²SCAN force constants by finite differences, in our DFT code (171 atoms): 153 s on 8 vCPUs (AMD EPYC).", "single points in r²SCAN, HSE06, DD-PBE0, HISS, with the search for lower states, in our DFT code (171 atoms): 116 s on one H200.", "single points in HSE06, with the search for lower states, in our DFT code (171 atoms): 35 s on one H200.", "r²SCAN relaxation and single point, in our DFT code (171 atoms): 14 s on one H200."]}